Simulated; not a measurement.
{"material": "amorphous La₀.₈Dy₀.₂O₁.₅ on GaN", "family": "amorphous insulators on GaN and silicon carbide", "design": {"channel": "GaN", "host": "La", "guest": "Dy", "share": 0.2, "nitrogen": 0}, "what": "one periodic stack of amorphous La₀.₈Dy₀.₂O₁.₅ and GaN(0001), with two interfaces", "formula": "Dy8Ga120La32H18N120O69", "method": "Quenched from the melt with the learned potential PET-MAD, and partly relaxed in r²SCAN (our DFT code) with the channel's inner planes held. The barriers use this stack's line-up, HSE06 edges for the channel, and dielectric-dependent PBE0 edges for the vibrating glass. The channel is two mirrored halves, whose backs are capped with hydrogen and face each other across a gap.", "check_against_measurements": {"summary": "Barriers for holes were compared with 18 photoemission values from three groups, mostly of simple oxides on GaN. A change of insulator within one group's values was 0.63 eV off, against 1.03 eV for predicting no change, but among the metal oxides alone it was hardly better than predicting no change. Barriers for electrons failed the same check (1.6 eV off, no better than no change), and oxynitrides, the interface's own dipole and the other properties are unchecked.", "properties": {"barrier for holes": {"bar": "missed, with an error in a change of 0.63 eV, where 0.5 was allowed and predicting no change gives 1.03", "least_change_taken_as_resolved": "0.65 eV"}}, "failed": {"barrier for electrons": "an error in a change of 1.63 eV, against a bar of 0.50 and 1.60 for predicting no change"}}, "known_limit": "Against 12 measured cases on GaN and SiC, ten of this method's conduction edges were within about 0.8 eV, as often high as low. MgO's was about 3 eV too low, and that of an oxide of Al and Ti 1.5 eV too high. So a change in the barrier for electrons between insulators was no better than predicting none. Where our DFT code holds a lanthanide's 4f shell in the core, it uses pslibrary's PAW files with an added f projector. That projector was set by agreement with VASP, so a repeat in VASP isn't wholly independent.", "caveats": ["The learned potential treated Dy as Y. DFT has Dy with its 4f shell in the core, so the edges leave out any 4f levels.", "By our own rule, a cell is partly crystallised if its cations' strongest Bragg peak is over half a perfect crystal's. Glassy ones have 0.15 to 0.4 of it, and some lie between.", "The hybrid's gaps of these glasses can miss those of real films by about 2 eV either way. Silica's is 9.9 eV against a measured 8.9 (Afanas'ev and Stesmans, 2000), and MgO's barriers on GaN are 2.3 eV for holes and 0.1 for electrons, against a measured 1.2 and 2.8 (Supardan and colleagues, 2019)."], "against_photoemission": "This very pair wasn't compared. In the check's La₂O₃ on GaN, the barrier for holes is 0.97 eV below one group's measured value. This design may miss by another amount.", "quench_ps": 13.8, "partly_crystallised": false, "strongest_bragg_peak_of_the_cations": 0.368, "barriers_ev": {"electrons": 1.9, "holes": -0.067}, "r2scan_gap_at_one_k_point_ev": 1.989, "largest_force_left_ev_angstrom": 0.175, "structure_from_learned_potential": {"lattice_angstrom": [[9.567, 5.524, 0.0], [-9.567, 5.524, 0.0], [0.0, 0.0, 48.859]], "sites_fractional": [["Ga", 0.0031, 0.5033, 0.5642], ["Ga", 0.1688, 0.8323, 0.5747], ["Ga", 0.9995, 0.0028, 0.5763], ["Ga", 0.1749, 0.3401, 0.5772], ["Ga", 0.3356, 0.6692, 0.5762], ["Ga", 0.3379, 0.1664, 0.5673], ["Ga", 0.5092, 0.498, 0.575], ["Ga", 0.6652, 0.8236, 0.5734], ["Ga", 0.5119, 0.0008, 0.5767], ["Ga", 0.679, 0.3339, 0.5768], ["Ga", 0.84, 0.6699, 0.5729], ["Ga", 0.8357, 0.1665, 0.5735], ["N", 0.1718, 0.6695, 0.56], ["N", 0.3403, 0.999, 0.5623], ["N", 0.1698, 0.1701, 0.5626], ["N", 0.3407, 0.5027, 0.5627], ["N", 0.5007, 0.8322, 0.5613], ["N", 0.5088, 0.3307, 0.5614], ["N", 0.6708, 0.6618, 0.5599], ["N", 0.8339, 0.998, 0.5614], ["N", 0.6702, 0.1674, 0.5612], ["N", 0.835, 0.5009, 0.5593], ["N", 0.0068, 0.841, 0.5612], ["N", 0.0067, 0.3354, 0.5612], ["Ga", 0.1703, 0.6696, 0.5198], ["Ga", 0.335, 0.9981, 0.5209], ["Ga", 0.1649, 0.1668, 0.5211], ["Ga", 0.3346, 0.5009, 0.5222], ["Ga", 0.5002, 0.8334, 0.5216], ["Ga", 0.5033, 0.3353, 0.5207], ["Ga", 0.6668, 0.6662, 0.5206], ["Ga", 0.833, 0.9988, 0.5213], ["Ga", 0.6663, 0.1666, 0.5215], ["Ga", 0.8307, 0.4999, 0.5196], ["Ga", 0.0008, 0.8348, 0.5214], ["Ga", 0.0007, 0.3309, 0.5202], ["N", 0.0, 0.5, 0.508], ["N", 0.1667, 0.8333, 0.508], ["N", 0.0, 0.0, 0.508], ["N", 0.1667, 0.3333, 0.508], ["N", 0.3333, 0.6667, 0.508], ["N", 0.3333, 0.1667, 0.508], ["N", 0.5, 0.5, 0.508], ["N", 0.6667, 0.8333, 0.508], ["N", 0.5, 0.0, 0.508], ["N", 0.6667, 0.3333, 0.508], ["N", 0.8333, 0.6667, 0.508], ["N", 0.8333, 0.1667, 0.508], ["Ga", 0.0, 0.5, 0.4679], ["Ga", 0.1667, 0.8333, 0.4679], ["Ga", 0.0, 0.0, 0.4679], ["Ga", 0.1667, 0.3333, 0.4679], ["Ga", 0.3333, 0.6667, 0.4679], ["Ga", 0.3333, 0.1667, 0.4679], ["Ga", 0.5, 0.5, 0.4679], ["Ga", 0.6667, 0.8333, 0.4679], ["Ga", 0.5, 0.0, 0.4679], ["Ga", 0.6667, 0.3333, 0.4679], ["Ga", 0.8333, 0.6667, 0.4679], ["Ga", 0.8333, 0.1667, 0.4679], ["N", 0.1667, 0.6667, 0.4548], ["N", 0.3333, 1.0, 0.4548], ["N", 0.1667, 0.1667, 0.4548], ["N", 0.3333, 0.5, 0.4548], ["N", 0.5, 0.8333, 0.4548], ["N", 0.5, 0.3333, 0.4548], ["N", 0.6667, 0.6667, 0.4548], ["N", 0.8333, 1.0, 0.4548], ["N", 0.6667, 0.1667, 0.4548], ["N", 0.8333, 0.5, 0.4548], ["N", 0.0, 0.8333, 0.4548], ["N", 1.0, 0.3333, 0.4548], ["Ga", 0.1667, 0.6667, 0.4148], ["Ga", 0.3333, 1.0, 0.4148], ["Ga", 0.1667, 0.1667, 0.4148], ["Ga", 0.3333, 0.5, 0.4148], ["Ga", 0.5, 0.8333, 0.4148], ["Ga", 0.5, 0.3333, 0.4148], ["Ga", 0.6667, 0.6667, 0.4148], ["Ga", 0.8333, 1.0, 0.4148], ["Ga", 0.6667, 0.1667, 0.4148], ["Ga", 0.8333, 0.5, 0.4148], ["Ga", 0.0, 0.8333, 0.4148], ["Ga", 1.0, 0.3333, 0.4148], ["N", 0.0, 0.5, 0.4017], ["N", 0.1667, 0.8333, 0.4017], ["N", 0.0, 0.0, 0.4017], ["N", 0.1667, 0.3333, 0.4017], ["N", 0.3333, 0.6667, 0.4017], ["N", 0.3333, 0.1667, 0.4017], ["N", 0.5, 0.5, 0.4017], ["N", 0.6667, 0.8333, 0.4017], ["N", 0.5, 0.0, 0.4017], ["N", 0.6667, 0.3333, 0.4017], ["N", 0.8333, 0.6667, 0.4017], ["N", 0.8333, 0.1667, 0.4017], ["Ga", 0.0, 0.5, 0.3616], ["Ga", 0.1667, 0.8333, 0.3616], ["Ga", 0.0, 0.0, 0.3616], ["Ga", 0.1667, 0.3333, 0.3616], ["Ga", 0.3333, 0.6667, 0.3616], ["Ga", 0.3333, 0.1667, 0.3616], ["Ga", 0.5, 0.5, 0.3616], ["Ga", 0.6667, 0.8333, 0.3616], ["Ga", 0.5, 0.0, 0.3616], ["Ga", 0.6667, 0.3333, 0.3616], ["Ga", 0.8333, 0.6667, 0.3616], ["Ga", 0.8333, 0.1667, 0.3616], ["N", 0.1667, 0.6667, 0.3485], ["N", 0.3333, 1.0, 0.3485], ["N", 0.1667, 0.1667, 0.3485], ["N", 0.3333, 0.5, 0.3485], ["N", 0.5, 0.8333, 0.3485], ["N", 0.5, 0.3333, 0.3485], ["N", 0.6667, 0.6667, 0.3485], ["N", 0.8333, 1.0, 0.3485], ["N", 0.6667, 0.1667, 0.3485], ["N", 0.8333, 0.5, 0.3485], ["N", 0.0, 0.8333, 0.3485], ["N", 1.0, 0.3333, 0.3485], ["H", 0.3333, 1.0, 0.3277], ["H", 0.1667, 0.1667, 0.3277], ["H", 0.3333, 0.5, 0.3277], ["H", 0.5, 0.8333, 0.3277], ["H", 0.6667, 0.6667, 0.3277], ["H", 0.6667, 0.1667, 0.3277], ["H", 0.8333, 0.5, 0.3277], ["H", 0.0, 0.8333, 0.3277], ["H", 1.0, 0.3333, 0.3277], ["Ga", 0.9996, 0.5014, 0.0095], ["Ga", 0.1627, 0.8318, 0.9984], ["Ga", 0.9934, 0.9891, 0.9995], ["Ga", 0.1702, 0.3356, 0.0106], ["Ga", 0.33, 0.6647, 0.9992], ["Ga", 0.336, 0.1706, 0.9986], ["Ga", 0.5002, 0.5003, 0.9995], ["Ga", 0.6639, 0.8304, 0.9967], ["Ga", 0.4992, 0.997, 0.9993], ["Ga", 0.6729, 0.3258, 0.9998], ["Ga", 0.8294, 0.6607, 0.9975], ["Ga", 0.8388, 0.1657, 0.0003], ["N", 0.1671, 0.6688, 0.0139], ["N", 0.3309, 0.9998, 0.0118], ["N", 0.1635, 0.1632, 0.0128], ["N", 0.3363, 0.5026, 0.0144], ["N", 0.4975, 0.8292, 0.012], ["N", 0.5054, 0.3335, 0.0121], ["N", 0.6667, 0.6665, 0.0121], ["N", 0.8308, 0.9953, 0.0126], ["N", 0.6693, 0.1602, 0.0135], ["N", 0.8312, 0.4979, 0.0139], ["N", 0.9959, 0.8259, 0.0127], ["N", 0.0013, 0.3346, 0.0153], ["Ga", 0.1698, 0.6702, 0.0542], ["Ga", 0.3334, 0.9999, 0.0523], ["Ga", 0.1663, 0.1624, 0.054], ["Ga", 0.3375, 0.5039, 0.0546], ["Ga", 0.5013, 0.8338, 0.0523], ["Ga", 0.5007, 0.3335, 0.0525], ["Ga", 0.6675, 0.6679, 0.0522], ["Ga", 0.8321, 0.998, 0.0526], ["Ga", 0.6664, 0.1654, 0.0532], ["Ga", 0.8299, 0.5004, 0.0542], ["Ga", 0.9992, 0.8314, 0.0526], ["Ga", 0.9976, 0.3314, 0.0559], ["N", 0.0, 0.5, 0.0663], ["N", 0.1667, 0.8333, 0.0663], ["N", 0.0, 0.0, 0.0663], ["N", 0.1667, 0.3333, 0.0663], ["N", 0.3333, 0.6667, 0.0663], ["N", 0.3333, 0.1667, 0.0663], ["N", 0.5, 0.5, 0.0663], ["N", 0.6667, 0.8333, 0.0663], ["N", 0.5, 0.0, 0.0663], ["N", 0.6667, 0.3333, 0.0663], ["N", 0.8333, 0.6667, 0.0663], ["N", 0.8333, 0.1667, 0.0663], ["Ga", 0.0, 0.5, 0.1063], ["Ga", 0.1667, 0.8333, 0.1063], ["Ga", 0.0, 0.0, 0.1063], ["Ga", 0.1667, 0.3333, 0.1063], ["Ga", 0.3333, 0.6667, 0.1063], ["Ga", 0.3333, 0.1667, 0.1063], ["Ga", 0.5, 0.5, 0.1063], ["Ga", 0.6667, 0.8333, 0.1063], ["Ga", 0.5, 0.0, 0.1063], ["Ga", 0.6667, 0.3333, 0.1063], ["Ga", 0.8333, 0.6667, 0.1063], ["Ga", 0.8333, 0.1667, 0.1063], ["N", 0.1667, 0.6667, 0.1194], ["N", 0.3333, 1.0, 0.1194], ["N", 0.1667, 0.1667, 0.1194], ["N", 0.3333, 0.5, 0.1194], ["N", 0.5, 0.8333, 0.1194], ["N", 0.5, 0.3333, 0.1194], ["N", 0.6667, 0.6667, 0.1194], ["N", 0.8333, 1.0, 0.1194], ["N", 0.6667, 0.1667, 0.1194], ["N", 0.8333, 0.5, 0.1194], ["N", 0.0, 0.8333, 0.1194], ["N", 1.0, 0.3333, 0.1194], ["Ga", 0.1667, 0.6667, 0.1595], ["Ga", 0.3333, 1.0, 0.1595], ["Ga", 0.1667, 0.1667, 0.1595], ["Ga", 0.3333, 0.5, 0.1595], ["Ga", 0.5, 0.8333, 0.1595], ["Ga", 0.5, 0.3333, 0.1595], ["Ga", 0.6667, 0.6667, 0.1595], ["Ga", 0.8333, 1.0, 0.1595], ["Ga", 0.6667, 0.1667, 0.1595], ["Ga", 0.8333, 0.5, 0.1595], ["Ga", 0.0, 0.8333, 0.1595], ["Ga", 1.0, 0.3333, 0.1595], ["N", 0.0, 0.5, 0.1726], ["N", 0.1667, 0.8333, 0.1726], ["N", 0.0, 0.0, 0.1726], ["N", 0.1667, 0.3333, 0.1726], ["N", 0.3333, 0.6667, 0.1726], ["N", 0.3333, 0.1667, 0.1726], ["N", 0.5, 0.5, 0.1726], ["N", 0.6667, 0.8333, 0.1726], ["N", 0.5, 0.0, 0.1726], ["N", 0.6667, 0.3333, 0.1726], ["N", 0.8333, 0.6667, 0.1726], ["N", 0.8333, 0.1667, 0.1726], ["Ga", 0.0, 0.5, 0.2126], ["Ga", 0.1667, 0.8333, 0.2126], ["Ga", 0.0, 0.0, 0.2126], ["Ga", 0.1667, 0.3333, 0.2126], ["Ga", 0.3333, 0.6667, 0.2126], ["Ga", 0.3333, 0.1667, 0.2126], ["Ga", 0.5, 0.5, 0.2126], ["Ga", 0.6667, 0.8333, 0.2126], ["Ga", 0.5, 0.0, 0.2126], ["Ga", 0.6667, 0.3333, 0.2126], ["Ga", 0.8333, 0.6667, 0.2126], ["Ga", 0.8333, 0.1667, 0.2126], ["N", 0.1667, 0.6667, 0.2257], ["N", 0.3333, 1.0, 0.2257], ["N", 0.1667, 0.1667, 0.2257], ["N", 0.3333, 0.5, 0.2257], ["N", 0.5, 0.8333, 0.2257], ["N", 0.5, 0.3333, 0.2257], ["N", 0.6667, 0.6667, 0.2257], ["N", 0.8333, 1.0, 0.2257], ["N", 0.6667, 0.1667, 0.2257], ["N", 0.8333, 0.5, 0.2257], ["N", 0.0, 0.8333, 0.2257], ["N", 1.0, 0.3333, 0.2257], ["H", 0.3333, 1.0, 0.2466], ["H", 0.1667, 0.1667, 0.2466], ["H", 0.3333, 0.5, 0.2466], ["H", 0.5, 0.8333, 0.2466], ["H", 0.6667, 0.6667, 0.2466], ["H", 0.6667, 0.1667, 0.2466], ["H", 0.8333, 0.5, 0.2466], ["H", 0.0, 0.8333, 0.2466], ["H", 1.0, 0.3333, 0.2466], ["La", 0.6405, 0.5531, 0.7676], ["La", 0.24, 0.2032, 0.7761], ["O", 0.6834, 0.3888, 0.8497], ["La", 0.4532, 0.1992, 0.8669], ["O", 0.6619, 0.8289, 0.9588], ["La", 0.7463, 0.2687, 0.6958], ["O", 0.4785, 0.4976, 0.9624], ["O", 0.2711, 0.7934, 0.9083], ["O", 0.6269, 0.9407, 0.9008], ["La", 0.0614, 0.2724, 0.7119], ["O", 0.2419, 0.1, 0.897], ["O", 0.0067, 0.094, 0.8464], ["La", 0.3275, 0.0148, 0.9357], ["O", 0.2883, 0.6309, 0.9631], ["O", 0.3215, 0.9552, 0.8553], ["O", 0.7758, 0.1027, 0.7967], ["O", 0.9969, 0.0126, 0.6145], ["O", 0.4355, 0.6259, 0.8747], ["O", 0.0375, 0.1163, 0.7509], ["O", 0.5106, 0.1919, 0.7052], ["O", 0.871, 0.8298, 0.8815], ["La", 0.7317, 0.9769, 0.6354], ["O", 0.8528, 0.1807, 0.6106], ["O", 0.999, 0.983, 0.9621], ["La", 0.5208, 0.1557, 0.755], ["O", 0.5247, 0.8971, 0.7567], ["La", 0.102, 0.849, 0.8803], ["O", 0.5827, 0.5272, 0.6709], ["O", 0.3877, 0.3654, 0.8565], ["O", 0.5394, 0.8011, 0.6603], ["La", 0.3396, 0.7168, 0.7268], ["La", 0.1732, 0.2782, 0.8805], ["La", 0.3551, 0.8659, 0.6428], ["O", 0.0324, 0.7398, 0.8389], ["La", 0.4339, 0.3892, 0.7041], ["O", 0.504, 0.0071, 0.9618], ["La", 0.6292, 0.612, 0.8646], ["O", 0.1731, 0.8229, 0.6116], ["O", 0.7098, 0.3195, 0.9634], ["Dy", 0.8986, 0.6375, 0.6976], ["O", 0.2796, 0.4132, 0.6714], ["Dy", 0.7147, 0.5197, 0.637], ["O", 0.6281, 0.5975, 0.9112], ["Dy", 0.9804, 0.244, 0.8196], ["O", 0.6979, 0.3753, 0.7788], ["O", 0.2174, 0.4213, 0.9202], ["Dy", 0.6949, 0.2498, 0.8151], ["O", 0.1907, 0.3486, 0.8007], ["Dy", 0.0178, 0.849, 0.634], ["O", 0.4749, 0.0963, 0.8031], ["La", 0.2493, 0.8654, 0.8077], ["O", 0.1738, 0.3529, 0.6146], ["La", 0.4341, 0.8303, 0.8716], ["O", 0.9815, 0.6112, 0.8974], ["O", 0.7393, 0.3635, 0.6123], ["O", 0.0826, 0.7115, 0.7728], ["O", 0.8461, 0.2386, 0.7361], ["Dy", 0.2734, 0.0088, 0.7003], ["La", 0.1017, 0.2123, 0.9465], ["La", 0.9483, 0.4663, 0.7618], ["La", 0.8306, 0.8135, 0.9324], ["O", 0.2151, 0.0035, 0.6561], ["O", 0.866, 0.6703, 0.6095], ["Dy", 0.8149, 0.0225, 0.8736], ["La", 0.9232, 0.8754, 0.8248], ["O", 0.3467, 0.8544, 0.6918], ["La", 0.0214, 0.8646, 0.7529], ["O", 0.2099, 0.1792, 0.6989], ["O", 0.4855, 0.6173, 0.7233], ["O", 0.6881, 0.8469, 0.8439], ["La", 0.9347, 0.4803, 0.8563], ["O", 0.2855, 0.0317, 0.7486], ["O", 0.8982, 0.1991, 0.9646], ["O", 0.8064, 0.4523, 0.723], ["O", 0.5431, 0.1954, 0.9116], ["O", 0.8542, 0.4668, 0.6647], ["O", 0.1373, 0.4899, 0.7313], ["O", 0.9268, 0.4073, 0.8097], ["La", 0.9643, 0.3896, 0.6314], ["O", 0.3288, 0.1909, 0.9614], ["La", 0.6997, 0.1166, 0.9353], ["O", 0.6522, 0.7905, 0.61], ["La", 0.5879, 0.8377, 0.8013], ["O", 0.3126, 0.6696, 0.6134], ["O", 0.7971, 0.7055, 0.7297], ["La", 0.4403, 0.6305, 0.9302], ["O", 0.7988, 0.8223, 0.7839], ["O", 0.0859, 0.8094, 0.7121], ["O", 0.1542, 0.8121, 0.9609], ["O", 0.7913, 0.0017, 0.7034], ["Dy", 0.3268, 0.5132, 0.8292], ["La", 0.1593, 0.2001, 0.6498], ["O", 0.8535, 0.7465, 0.6648], ["La", 0.6767, 0.765, 0.6946], ["O", 0.4523, 0.3441, 0.7526], ["La", 0.7881, 0.0181, 0.7506], ["O", 0.1227, 0.9835, 0.7991], ["O", 0.9575, 0.2521, 0.6665], ["O", 0.8123, 0.6324, 0.9602], ["O", 0.9548, 0.1256, 0.9098], ["O", 0.1181, 0.4148, 0.8525], ["O", 0.5281, 0.5953, 0.8059], ["La", 0.1033, 0.6165, 0.9354], ["O", 0.3663, 0.7366, 0.8237], ["La", 0.6013, 0.4098, 0.939], ["La", 0.4266, 0.5769, 0.6383], ["O", 0.5235, 0.4727, 0.6117], ["O", 0.5385, 0.9997, 0.6141], ["O", 0.8103, 0.2053, 0.8535]]}, "structure_after_r2scan": {"lattice_angstrom": [[9.567, 5.524, 0.0], [-9.567, 5.524, 0.0], [0.0, 0.0, 48.859]], "sites_fractional": [["Ga", 0.0015, 0.5037, 0.5652], ["Ga", 0.1632, 0.8323, 0.5751], ["Ga", 0.9964, 0.0034, 0.5763], ["Ga", 0.1711, 0.3404, 0.5778], ["Ga", 0.3318, 0.6705, 0.576], ["Ga", 0.3354, 0.1675, 0.5681], ["Ga", 0.5046, 0.4998, 0.575], ["Ga", 0.6652, 0.8278, 0.5747], ["Ga", 0.5071, 0.0016, 0.5772], ["Ga", 0.6743, 0.3342, 0.5771], ["Ga", 0.8354, 0.669, 0.5734], ["Ga", 0.8321, 0.1657, 0.5743], ["N", 0.1683, 0.671, 0.5599], ["N", 0.336, 0.9991, 0.5624], ["N", 0.1676, 0.171, 0.5626], ["N", 0.3363, 0.5032, 0.5624], ["N", 0.4994, 0.834, 0.5617], ["N", 0.5057, 0.3323, 0.5614], ["N", 0.6675, 0.6641, 0.5603], ["N", 0.8322, 0.0, 0.5611], ["N", 0.667, 0.1677, 0.5615], ["N", 0.833, 0.5008, 0.5597], ["N", 0.0019, 0.8402, 0.5611], ["N", 0.0031, 0.335, 0.5614], ["Ga", 0.1697, 0.6695, 0.5201], ["Ga", 0.3345, 0.9982, 0.5214], ["Ga", 0.1646, 0.167, 0.5215], ["Ga", 0.3339, 0.5008, 0.5224], ["Ga", 0.5003, 0.8337, 0.5221], ["Ga", 0.5029, 0.3353, 0.5211], ["Ga", 0.6665, 0.6668, 0.5212], ["Ga", 0.8327, 0.9991, 0.5216], ["Ga", 0.666, 0.1666, 0.522], ["Ga", 0.8307, 0.5, 0.5202], ["Ga", 0.0001, 0.8347, 0.5217], ["Ga", 0.0004, 0.3309, 0.5208], ["N", 0.0, 0.5, 0.508], ["N", 0.1667, 0.8333, 0.508], ["N", 0.0, 0.0, 0.508], ["N", 0.1667, 0.3333, 0.508], ["N", 0.3333, 0.6667, 0.508], ["N", 0.3333, 0.1667, 0.508], ["N", 0.5, 0.5, 0.508], ["N", 0.6667, 0.8333, 0.508], ["N", 0.5, 0.0, 0.508], ["N", 0.6667, 0.3333, 0.508], ["N", 0.8333, 0.6667, 0.508], ["N", 0.8333, 0.1667, 0.508], ["Ga", 0.0, 0.5, 0.4679], ["Ga", 0.1667, 0.8333, 0.4679], ["Ga", 0.0, 0.0, 0.4679], ["Ga", 0.1667, 0.3333, 0.4679], ["Ga", 0.3333, 0.6667, 0.4679], ["Ga", 0.3333, 0.1667, 0.4679], ["Ga", 0.5, 0.5, 0.4679], ["Ga", 0.6667, 0.8333, 0.4679], ["Ga", 0.5, 0.0, 0.4679], ["Ga", 0.6667, 0.3333, 0.4679], ["Ga", 0.8333, 0.6667, 0.4679], ["Ga", 0.8333, 0.1667, 0.4679], ["N", 0.1667, 0.6667, 0.4548], ["N", 0.3333, 1.0, 0.4548], ["N", 0.1667, 0.1667, 0.4548], ["N", 0.3333, 0.5, 0.4548], ["N", 0.5, 0.8333, 0.4548], ["N", 0.5, 0.3333, 0.4548], ["N", 0.6667, 0.6667, 0.4548], ["N", 0.8333, 1.0, 0.4548], ["N", 0.6667, 0.1667, 0.4548], ["N", 0.8333, 0.5, 0.4548], ["N", 0.0, 0.8333, 0.4548], ["N", 1.0, 0.3333, 0.4548], ["Ga", 0.1667, 0.6667, 0.4148], ["Ga", 0.3333, 1.0, 0.4148], ["Ga", 0.1667, 0.1667, 0.4148], ["Ga", 0.3333, 0.5, 0.4148], ["Ga", 0.5, 0.8333, 0.4148], ["Ga", 0.5, 0.3333, 0.4148], ["Ga", 0.6667, 0.6667, 0.4148], ["Ga", 0.8333, 1.0, 0.4148], ["Ga", 0.6667, 0.1667, 0.4148], ["Ga", 0.8333, 0.5, 0.4148], ["Ga", 0.0, 0.8333, 0.4148], ["Ga", 1.0, 0.3333, 0.4148], ["N", 0.0, 0.5, 0.4017], ["N", 0.1667, 0.8333, 0.4017], ["N", 0.0, 0.0, 0.4017], ["N", 0.1667, 0.3333, 0.4017], ["N", 0.3333, 0.6667, 0.4017], ["N", 0.3333, 0.1667, 0.4017], ["N", 0.5, 0.5, 0.4017], ["N", 0.6667, 0.8333, 0.4017], ["N", 0.5, 0.0, 0.4017], ["N", 0.6667, 0.3333, 0.4017], ["N", 0.8333, 0.6667, 0.4017], ["N", 0.8333, 0.1667, 0.4017], ["Ga", 0.0, 0.5, 0.3616], ["Ga", 0.1667, 0.8333, 0.3616], ["Ga", 0.0, 0.0, 0.3616], ["Ga", 0.1667, 0.3333, 0.3616], ["Ga", 0.3333, 0.6667, 0.3616], ["Ga", 0.3333, 0.1667, 0.3616], ["Ga", 0.5, 0.5, 0.3616], ["Ga", 0.6667, 0.8333, 0.3616], ["Ga", 0.5, 0.0, 0.3616], ["Ga", 0.6667, 0.3333, 0.3616], ["Ga", 0.8333, 0.6667, 0.3616], ["Ga", 0.8333, 0.1667, 0.3616], ["N", 0.1667, 0.6667, 0.3485], ["N", 0.3333, 1.0, 0.3485], ["N", 0.1667, 0.1667, 0.3485], ["N", 0.3333, 0.5, 0.3485], ["N", 0.5, 0.8333, 0.3485], ["N", 0.5, 0.3333, 0.3485], ["N", 0.6667, 0.6667, 0.3485], ["N", 0.8333, 1.0, 0.3485], ["N", 0.6667, 0.1667, 0.3485], ["N", 0.8333, 0.5, 0.3485], ["N", 0.0, 0.8333, 0.3485], ["N", 1.0, 0.3333, 0.3485], ["H", 0.3333, 1.0, 0.3277], ["H", 0.1667, 0.1667, 0.3277], ["H", 0.3333, 0.5, 0.3277], ["H", 0.5, 0.8333, 0.3277], ["H", 0.6667, 0.6667, 0.3277], ["H", 0.6667, 0.1667, 0.3277], ["H", 0.8333, 0.5, 0.3277], ["H", 0.0, 0.8333, 0.3277], ["H", 1.0, 0.3333, 0.3277], ["Ga", 0.9998, 0.5023, 0.0085], ["Ga", 0.1624, 0.8363, 0.9995], ["Ga", 0.9872, 0.9865, 0.9985], ["Ga", 0.1671, 0.3352, 0.0082], ["Ga", 0.3224, 0.6627, 0.9982], ["Ga", 0.3329, 0.1699, 0.998], ["Ga", 0.4978, 0.501, 0.9986], ["Ga", 0.6603, 0.8331, 0.9964], ["Ga", 0.4949, 0.9973, 0.9994], ["Ga", 0.6708, 0.3261, 0.9984], ["Ga", 0.8293, 0.6634, 0.9965], ["Ga", 0.8392, 0.1662, 0.0006], ["N", 0.1645, 0.6711, 0.0144], ["N", 0.3301, 0.0027, 0.0128], ["N", 0.1593, 0.1622, 0.0121], ["N", 0.3332, 0.5023, 0.0139], ["N", 0.4919, 0.8274, 0.0118], ["N", 0.5033, 0.334, 0.0116], ["N", 0.6653, 0.668, 0.0114], ["N", 0.8277, 0.9947, 0.0131], ["N", 0.6682, 0.1614, 0.0131], ["N", 0.8301, 0.4983, 0.013], ["N", 0.9932, 0.827, 0.013], ["N", 0.0005, 0.3359, 0.0155], ["Ga", 0.1692, 0.6701, 0.054], ["Ga", 0.3334, 0.0005, 0.0525], ["Ga", 0.1656, 0.1628, 0.0532], ["Ga", 0.3364, 0.5032, 0.0538], ["Ga", 0.5002, 0.8331, 0.0519], ["Ga", 0.5006, 0.3335, 0.0519], ["Ga", 0.6673, 0.6681, 0.0516], ["Ga", 0.8319, 0.9978, 0.0525], ["Ga", 0.6663, 0.1657, 0.0527], ["Ga", 0.8299, 0.5004, 0.0534], ["Ga", 0.9985, 0.8317, 0.0525], ["Ga", 0.9983, 0.3319, 0.0555], ["N", 0.0, 0.5, 0.0663], ["N", 0.1667, 0.8333, 0.0663], ["N", 0.0, 0.0, 0.0663], ["N", 0.1667, 0.3333, 0.0663], ["N", 0.3333, 0.6667, 0.0663], ["N", 0.3333, 0.1667, 0.0663], ["N", 0.5, 0.5, 0.0663], ["N", 0.6667, 0.8333, 0.0663], ["N", 0.5, 0.0, 0.0663], ["N", 0.6667, 0.3333, 0.0663], ["N", 0.8333, 0.6667, 0.0663], ["N", 0.8333, 0.1667, 0.0663], ["Ga", 0.0, 0.5, 0.1063], ["Ga", 0.1667, 0.8333, 0.1063], ["Ga", 0.0, 0.0, 0.1063], ["Ga", 0.1667, 0.3333, 0.1063], ["Ga", 0.3333, 0.6667, 0.1063], ["Ga", 0.3333, 0.1667, 0.1063], ["Ga", 0.5, 0.5, 0.1063], ["Ga", 0.6667, 0.8333, 0.1063], ["Ga", 0.5, 0.0, 0.1063], ["Ga", 0.6667, 0.3333, 0.1063], ["Ga", 0.8333, 0.6667, 0.1063], ["Ga", 0.8333, 0.1667, 0.1063], ["N", 0.1667, 0.6667, 0.1194], ["N", 0.3333, 1.0, 0.1194], ["N", 0.1667, 0.1667, 0.1194], ["N", 0.3333, 0.5, 0.1194], ["N", 0.5, 0.8333, 0.1194], ["N", 0.5, 0.3333, 0.1194], ["N", 0.6667, 0.6667, 0.1194], ["N", 0.8333, 1.0, 0.1194], ["N", 0.6667, 0.1667, 0.1194], ["N", 0.8333, 0.5, 0.1194], ["N", 0.0, 0.8333, 0.1194], ["N", 1.0, 0.3333, 0.1194], ["Ga", 0.1667, 0.6667, 0.1595], ["Ga", 0.3333, 1.0, 0.1595], ["Ga", 0.1667, 0.1667, 0.1595], ["Ga", 0.3333, 0.5, 0.1595], ["Ga", 0.5, 0.8333, 0.1595], ["Ga", 0.5, 0.3333, 0.1595], ["Ga", 0.6667, 0.6667, 0.1595], ["Ga", 0.8333, 1.0, 0.1595], ["Ga", 0.6667, 0.1667, 0.1595], ["Ga", 0.8333, 0.5, 0.1595], ["Ga", 0.0, 0.8333, 0.1595], ["Ga", 1.0, 0.3333, 0.1595], ["N", 0.0, 0.5, 0.1726], ["N", 0.1667, 0.8333, 0.1726], ["N", 0.0, 0.0, 0.1726], ["N", 0.1667, 0.3333, 0.1726], ["N", 0.3333, 0.6667, 0.1726], ["N", 0.3333, 0.1667, 0.1726], ["N", 0.5, 0.5, 0.1726], ["N", 0.6667, 0.8333, 0.1726], ["N", 0.5, 0.0, 0.1726], ["N", 0.6667, 0.3333, 0.1726], ["N", 0.8333, 0.6667, 0.1726], ["N", 0.8333, 0.1667, 0.1726], ["Ga", 0.0, 0.5, 0.2126], ["Ga", 0.1667, 0.8333, 0.2126], ["Ga", 0.0, 0.0, 0.2126], ["Ga", 0.1667, 0.3333, 0.2126], ["Ga", 0.3333, 0.6667, 0.2126], ["Ga", 0.3333, 0.1667, 0.2126], ["Ga", 0.5, 0.5, 0.2126], ["Ga", 0.6667, 0.8333, 0.2126], ["Ga", 0.5, 0.0, 0.2126], ["Ga", 0.6667, 0.3333, 0.2126], ["Ga", 0.8333, 0.6667, 0.2126], ["Ga", 0.8333, 0.1667, 0.2126], ["N", 0.1667, 0.6667, 0.2257], ["N", 0.3333, 1.0, 0.2257], ["N", 0.1667, 0.1667, 0.2257], ["N", 0.3333, 0.5, 0.2257], ["N", 0.5, 0.8333, 0.2257], ["N", 0.5, 0.3333, 0.2257], ["N", 0.6667, 0.6667, 0.2257], ["N", 0.8333, 1.0, 0.2257], ["N", 0.6667, 0.1667, 0.2257], ["N", 0.8333, 0.5, 0.2257], ["N", 0.0, 0.8333, 0.2257], ["N", 1.0, 0.3333, 0.2257], ["H", 0.3333, 1.0, 0.2466], ["H", 0.1667, 0.1667, 0.2466], ["H", 0.3333, 0.5, 0.2466], ["H", 0.5, 0.8333, 0.2466], ["H", 0.6667, 0.6667, 0.2466], ["H", 0.6667, 0.1667, 0.2466], ["H", 0.8333, 0.5, 0.2466], ["H", 0.0, 0.8333, 0.2466], ["H", 1.0, 0.3333, 0.2466], ["La", 0.5913, 0.5656, 0.7661], ["La", 0.2013, 0.2116, 0.7801], ["O", 0.6374, 0.4105, 0.8495], ["La", 0.4055, 0.2049, 0.8646], ["O", 0.6548, 0.8473, 0.9589], ["La", 0.7084, 0.2635, 0.6966], ["O", 0.4739, 0.4999, 0.9619], ["O", 0.2236, 0.79, 0.9081], ["O", 0.5817, 0.949, 0.9014], ["La", 0.0507, 0.3047, 0.714], ["O", 0.1852, 0.1001, 0.9], ["O", 0.9495, 0.0979, 0.8443], ["La", 0.3264, 0.015, 0.9334], ["O", 0.2531, 0.6141, 0.9636], ["O", 0.2772, 0.9601, 0.8571], ["O", 0.7214, 0.1239, 0.7941], ["O", 0.9928, 0.0149, 0.614], ["O", 0.3832, 0.618, 0.8749], ["O", 0.003, 0.1277, 0.7513], ["O", 0.469, 0.1917, 0.7069], ["O", 0.8208, 0.8312, 0.8787], ["La", 0.7044, 0.9802, 0.6388], ["O", 0.8398, 0.1761, 0.6113], ["O", 0.9717, 0.962, 0.9614], ["La", 0.4752, 0.1584, 0.7571], ["O", 0.4698, 0.9087, 0.7583], ["La", 0.0607, 0.8558, 0.8814], ["O", 0.5487, 0.5194, 0.6706], ["O", 0.3237, 0.3556, 0.8521], ["O", 0.5007, 0.7881, 0.6592], ["La", 0.3173, 0.7302, 0.7263], ["La", 0.1198, 0.2765, 0.8777], ["La", 0.3338, 0.8632, 0.6431], ["O", 0.9901, 0.7462, 0.8402], ["La", 0.4025, 0.3793, 0.7048], ["O", 0.492, 0.0076, 0.9624], ["La", 0.5826, 0.6129, 0.862], ["O", 0.1543, 0.8233, 0.6119], ["O", 0.7022, 0.3186, 0.9619], ["Dy", 0.8692, 0.6366, 0.6988], ["O", 0.2415, 0.4174, 0.6737], ["Dy", 0.695, 0.5228, 0.638], ["O", 0.5918, 0.5914, 0.9095], ["Dy", 0.9251, 0.2525, 0.8184], ["O", 0.6543, 0.3888, 0.7784], ["O", 0.195, 0.3977, 0.9197], ["Dy", 0.6475, 0.271, 0.8151], ["O", 0.136, 0.3605, 0.7994], ["Dy", 0.9968, 0.8471, 0.6346], ["O", 0.4203, 0.1242, 0.8063], ["La", 0.1998, 0.87, 0.8084], ["O", 0.1664, 0.3525, 0.6149], ["La", 0.3921, 0.8292, 0.8711], ["O", 0.9289, 0.6178, 0.9004], ["O", 0.7226, 0.3634, 0.613], ["O", 0.0233, 0.7174, 0.7754], ["O", 0.8329, 0.2555, 0.7341], ["Dy", 0.2386, 0.0079, 0.7009], ["La", 0.0916, 0.1818, 0.942], ["La", 0.9054, 0.4795, 0.7626], ["La", 0.7932, 0.8012, 0.9299], ["O", 0.1853, 0.0049, 0.6568], ["O", 0.8519, 0.6658, 0.6099], ["Dy", 0.7628, 0.0265, 0.8724], ["La", 0.8744, 0.8759, 0.8246], ["O", 0.3173, 0.8614, 0.6905], ["La", 0.9849, 0.8777, 0.7525], ["O", 0.1757, 0.1779, 0.6987], ["O", 0.4639, 0.6196, 0.7265], ["O", 0.624, 0.8535, 0.8449], ["La", 0.8886, 0.4902, 0.8571], ["O", 0.2415, 0.034, 0.7502], ["O", 0.9018, 0.1952, 0.9655], ["O", 0.7572, 0.4469, 0.7228], ["O", 0.503, 0.2099, 0.9082], ["O", 0.8301, 0.4649, 0.6657], ["O", 0.1098, 0.5191, 0.732], ["O", 0.8798, 0.423, 0.8106], ["La", 0.9371, 0.3849, 0.6337], ["O", 0.3182, 0.1836, 0.9611], ["La", 0.6992, 0.1015, 0.938], ["O", 0.6606, 0.8085, 0.6112], ["La", 0.5402, 0.8463, 0.8008], ["O", 0.2977, 0.6698, 0.6124], ["O", 0.7678, 0.7113, 0.7293], ["La", 0.3933, 0.6034, 0.9285], ["O", 0.7474, 0.8377, 0.7832], ["O", 0.0547, 0.8101, 0.7131], ["O", 0.1539, 0.8285, 0.9624], ["O", 0.7113, 0.9871, 0.7035], ["Dy", 0.2754, 0.5187, 0.8281], ["La", 0.1226, 0.1925, 0.6519], ["O", 0.8243, 0.7391, 0.6646], ["La", 0.6414, 0.7576, 0.6947], ["O", 0.4013, 0.346, 0.7535], ["La", 0.7554, 0.0336, 0.7501], ["O", 0.0739, 0.9879, 0.8006], ["O", 0.9218, 0.2412, 0.6679], ["O", 0.8195, 0.6372, 0.9592], ["O", 0.9007, 0.1097, 0.9099], ["O", 0.0659, 0.4206, 0.8523], ["O", 0.4837, 0.6023, 0.8071], ["La", 0.0566, 0.6286, 0.9379], ["O", 0.317, 0.741, 0.8235], ["La", 0.5898, 0.4073, 0.9363], ["La", 0.3927, 0.5612, 0.6389], ["O", 0.5104, 0.4763, 0.6115], ["O", 0.5221, 0.0033, 0.6147], ["O", 0.7597, 0.2132, 0.8525]]}, "definitions": "The barrier for holes is the channel's valence edge less the insulator's, and that for electrons is the insulator's conduction edge less the channel's. By our own rule, the glass's valence edge passes over one filled level for every 20 anions, which in oxides usually puts it 0.2 to 0.7 eV under the highest, and with nitrogen can put it further. Its conduction edge passes over up to as many empty levels that are spread over fewer than ten atoms.", "run_times": ["r²SCAN and HSE06 on the channel's crystal in our DFT code (4 atoms): 11 s on 16 vCPUs (Intel Xeon).", "melt, quench and vibrations of the glass with PET-MAD, 6 runs (90 atoms): 1,246 to 1,771 s each on 4 vCPUs (AMD EPYC).", "r²SCAN relaxation of the glass in our DFT code, 6 runs (90 atoms): 284 to 1,079 s each on 16 vCPUs (Intel Xeon).", "levels of the glass in our DFT code, once with HSE06 and twice with dielectric-dependent PBE0, 6 runs (90 atoms): 351 to 621 s each on 16 vCPUs (Intel Xeon).", "melt and quench of the insulator on the channel with PET-MAD, 10 runs (277 atoms): 611 to 4,599 s each on 16 vCPUs (AMD EPYC, Intel Xeon).", "r²SCAN relaxation of the stack in our DFT code, 10 runs (367 atoms): 597 to 1,580 s each on 16 vCPUs (Intel Xeon)."]}